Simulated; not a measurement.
{"formula": "BaCa2F8", "space_group": "C2/m", "property": "dielectric response", "method": {"name": "r²SCAN perturbation theory, at 0 K", "program": "dft", "known_error": "In our tests against measurements, in r²SCAN, electronic permittivities of main-group and closed-shell compounds were typically 4% too high (65 crystals)."}, "notes": ["In our tests on crystals that have gaps under 1.5 eV and no Pb or Bi, the electronic permittivity was up to 40% off.", "The indices and the reflectance, at normal incidence, hold well below the gap and above the vibrations, and the polarisability is by Clausius and Mossotti's relation. A single permittivity is a mean over directions, and the single index and the reflectance follow from the mean electronic permittivity. The principal indices are listed lowest first, and the birefringence is their spread.", "Tensors have x along a and y in the plane of a and b, and a Born tensor is that of the atom at its site's listed position, with a row for each direction of the field. An element's sites are numbered in the structure's order.", "The listed frequencies are harmonic, at Γ and transverse, with each degenerate set given once, and a negative one is imaginary. Stability away from Γ wasn't calculated.", "The remaining notes are on the crystal's structure and ground state.", "The gap of a halide in r²SCAN is typically 25 to 35% too narrow, by our tests."], "caution": "Some of these results are doubtful; see the notes after them.", "structure": {"cell": {"a": 6.823, "b": 11.217, "c": 4.233, "beta": 90.22}, "sites": [["Ba", "2a", 0, 0, 0], ["Ca", "4h", 0, 0.2863, 0.5], ["F", "4g", 0, 0.2399, 0], ["F", "4i", 0.4325, 0, 0.8631], ["F", "8j", 0.2071, 0.1208, 0.4954]], "relaxed_in": "r²SCAN", "starting_structure": "a calculated one from the Alexandria database"}, "values": {"static_permittivity": null, "electronic_permittivity": 2.86, "ionic_permittivity": null, "refractive_index": 1.69, "principal_refractive_indices": [1.476, 1.611, 1.951], "birefringence": 0.475, "reflectance_below_the_gap": 0.066, "electronic_polarisability_Å3_per_formula_unit": 14.8, "static_permittivity_tensor": null, "electronic_permittivity_tensor": [[2.94, 0, 0.81], [0, 2.6, 0], [0.81, 0, 3.05]], "born_charges_e": [{"site": "Ba", "mean": 2.63, "tensor": [[2.64, 0, 0], [0, 2.5, 0], [0.46, 0, 2.75]]}, {"site": "Ca", "mean": 2.41, "tensor": [[2.32, 0, -0.01], [0, 2.49, 0], [-0.11, 0, 2.41]]}, {"site": "F1", "mean": -1.26, "tensor": [[-0.82, 0, -0.05], [0, -1.27, 0], [-0.06, 0, -1.69]]}, {"site": "F2", "mean": 0.14, "tensor": [[0.12, 0, 0.3], [0, 0.15, 0], [0.32, 0, 0.16]]}, {"site": "F3", "mean": -1.3, "tensor": [[-1.47, 0.13, -0.12], [-0.09, -1.31, 0.09], [-0.19, 0.25, -1.12]]}], "infrared_active_frequencies_cm-1": [39, 68, 87, 105, 107, 144, 147, 154, 209, 220, 269, 273, 318, 342, 455], "permittivity_that_each_adds": null, "other_optical_frequencies_cm-1": [-86, 92, 126, 155, 168, 174, 228, 234, 240, 247, 315, 335, 364, 455, 612], "highest_polar_longitudinal_frequency_cm-1": 524}, "ground_state": {"method": "r²SCAN", "program": "dft", "energy_above_hull_meV_per_atom": 87, "magnetic_order": "none"}, "notes_on_the_results": {"notes": ["The least direct gap is only 1.41 eV in r²SCAN, whose gaps are usually too narrow, so the electronic permittivity and the figures that grow with it may be too large. In our tests r²SCAN's ε∞ was 7% above measurement in GaAs, but 29% in Cu₂O, whose band edge has d states.", "The static permittivity is too unsure to count as a result. A vibration at Γ is imaginary, at 86i cm⁻¹, so in r²SCAN the crystal would distort, unless zero-point motion or heat holds it. The ions' response holds only at a minimum. Moving the atoms along the vibration at 86i cm⁻¹ would lower the space group to P-1. As calculated, the static permittivity would be 8.91 along b, and from 9.96 to 14.0 in the plane of a and c, with a mean of 10.9.", "The lowest optical vibration's kinetic energy is 96% F, and the highest one's 99% F.", "By site, the lowest vibration's kinetic energy is 73% F2 and 20% F3.", "The structure's symmetry forbids piezoelectricity."]}, "run_times": {"this_property": ["r²SCAN DFPT Γ-point phonons, permittivity and Born charges with their ground state (11 atoms, 144 k-points, further k-points of its own for the field's response): 57 s on 16 vCPUs (Intel Xeon)."]}}